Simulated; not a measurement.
{"formula": "CaBi4O9", "space_group": "P2/c", "property": "a calculation that gave no result", "of": {"calculation": "a search for hops corrected by DFT", "settings": {"ion": "Ca", "by": "vacancy", "directions": 1}}, "method": {"name": "a search for hops corrected by DFT, for the crystal as relaxed in r²SCAN", "program": "UPET 0.3.1, and the DFT code"}, "notes": ["The remaining notes are on the crystal's structure and ground state.", "The gap in r²SCAN is typically 20 to 30% too narrow, by our tests."], "structure": {"cell": {"a": 8.248, "b": 5.712, "c": 11.406, "beta": 129.98}, "sites": [["Ca", "2e", 0, 0.2399, 0.25], ["Bi", "4g", 0.202, 0.2992, 0.0497], ["Bi", "4g", 0.3882, 0.2491, 0.8541], ["O", "2f", 0.5, 0.4274, 0.25], ["O", "4g", 0.1062, 0.4219, 0.6372], ["O", "4g", 0.1792, 0.0747, 0.1744], ["O", "4g", 0.2694, 0.047, 0.9523], ["O", "4g", 0.2896, 0.4846, 0.4449]], "relaxed_in": "r²SCAN", "starting_structure": "a calculated one from the Materials Project"}, "ground_state": {"method": "r²SCAN", "program": "dft", "energy_above_hull_meV_per_atom": 26, "magnetic_order": "none"}, "notes_on_the_results": {"notes": ["No barrier is given for Ca by vacancies, since DFT didn't settle the saddle in 10 steps from the learned potential's structure. The search ran in the learned potential PET-MAD, in a supercell of 56 atoms that repeats every 10.0 Å, with the crystal's lattice held. The vacancy is made by removing Ca²⁺, against a uniform background charge. As the potential relaxes it in this supercell, without DFT, the vacancy can rest in several forms. The lowest turned up only along one of the paths, and is on a single site (2 atoms of O have moved up to 1.8 Å). Another, which is 0.23 eV higher, is on a single site. In r²SCAN, the form that turned up along a path is the lowest, and the plain vacancy is 0.17 eV higher. Energies are counted from the vacancy's lowest form, and the potential's values, in the same supercell, are in brackets. Those values and all of the potential's other figures below come from structures that the potential relaxed and DFT didn't. The hop calculated in r²SCAN is one of 7.00 Å along ⟨211⟩, with its saddle at 4.90 eV (4.34). DFT's steps broke off before they had settled the saddle at 4.90 eV, so that energy is only the last step's, and is no result. The potential's own energies, on structures that it relaxed and DFT didn't, give 4.34 eV in this supercell. Taken as they stand, DFT's give a path along [201] at 4.90 eV. That figure comes from a run that broke down, so it is no result. The potential's own figures are also in doubt, since the vacancy's forms shift against each other by 0.36 eV between supercells of 56 and 224 atoms. Within one search, any second potential only recalculates the energies, with no atom moved, and its figures aren't given here."]}, "run_times": {"this_calculation": ["The learned potential PET-MAD, relaxations and nudged elastic bands for a vacancy's hops, then single points of the smaller cell in PET-OMat (55 atoms, at least 3 paths, minima and saddles relaxed again with 223 atoms): 81 min on 16 vCPUs (AMD EPYC).", "The learned potential PET-MAD, finite-difference Hessian to precondition DFT's steps, 3 runs (55 atoms): 53 to 56 s each on 4 vCPUs (AMD EPYC), summing to 2.7 min.", "r²SCAN single point, 19 runs (55 atoms, 1 k-point, charged cell): 13 to 19 s each on 4 vCPUs (AMD EPYC), summing to 5.2 min.", "Together these used 22 vCPU-hours."]}}